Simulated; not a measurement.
{"formula": "BaZrF6", "space_group": "R-3", "property": "orbital make-up of the electronic states", "method": {"name": "r²SCAN, with Löwdin's projections of the states", "program": "our DFT code", "known_error": "In our tests on 61 crystals, our DFT code and VASP agreed within 0.05 eV on a centre and 1 point on a share nine times in ten, but another choice of orbitals often changes a share by 10 to 60% of itself, and typically moves a centre by 0.1 eV, or by 0.3 for an early metal's d and 0.7 for a metal's p."}, "notes": ["Our DFT code projects the states on free atoms' orbitals, made orthogonal by Löwdin's method, and our own script averages over energy, so counts and shares are approximate.", "A shell's centre is the mean energy of the middle 80% of its filled states, over all its element's atoms, and its marks are the means around their 10% and 90% points. Its count includes its share of the bonds, so a formally empty shell has one too.", "What a shell has below the lowest energy that is counted, as in the 2s bands of N, O and F, is left out, so its count can be short.", "Energies are from the valence-band top, and states are counted down to −12 eV, or −17 for Ba 5p. A shell may have gaps between its marks, so its centre is a mean and needn't be a level. Weight in a distant band can pull a mark far out, and the centre too.", "The shares of the highest filled and the lowest empty state are means over any states that are degenerate with them. Those within 0.3 eV can differ, since a flatter band nearby can outweigh that state.", "The rest of the states lies in shells that aren't named, such as most elements' outer s, or in no orbital, as between the atoms. Most metals' empty p shells aren't projected on, so their neighbours' counts and shares take in part of that weight.", "The empty d shell of Ba is projected on for the shares, and not for the counts.", "The d shell of Ba is wide enough to take in part of the neighbours' states, so its weight in the filled states can be too high.", "These states are calculated without spin–orbit coupling, which would split Ba 5p.", "The remaining notes are on the crystal's structure and ground state.", "The gap of a halide in r²SCAN is typically 25 to 35% too narrow, by our tests."], "values": {"filled_shells": {"Ba 5p": {"electrons_per_atom": 6.0, "centre_eV": -8.16, "lower_mark_eV": -8.3, "upper_mark_eV": -7.3}, "Zr 4d": {"electrons_per_atom": 1.5, "centre_eV": -2.23, "lower_mark_eV": -2.7, "upper_mark_eV": -1.3}, "F 2p": {"electrons_per_atom": 5.6, "centre_eV": -1.13, "lower_mark_eV": -2.5, "upper_mark_eV": -0.2}}, "shares_within_0.3_eV_of_the_valence_band_top_percent": {"F 2p": 99, "the rest": 1}, "shares_within_0.3_eV_of_the_conduction_band_bottom_percent": {"Zr 4d": 82, "F 2p": 14, "Ba 5d": 1, "the rest": 3}, "shares_of_the_highest_filled_state_percent": {"F 2p": 99}, "shares_of_the_lowest_empty_state_percent": {"Zr 4d": 84, "F 2p": 11, "Ba 5d": 3, "the rest": 1}}, "structure": {"cell": {"a": 7.421, "c": 7.487}, "sites": [["Ba", "3a", 0, 0, 0], ["Zr", "3b", 0, 0, 0.5], ["F", "18f", 0.0647, 0.2369, 0.6684]], "relaxed_in": "r²SCAN", "starting_structure": "a calculated one from the Open Quantum Materials Database"}, "ground_state": {"method": "r²SCAN", "program": "our DFT code", "energy_above_hull_meV_per_atom": 37, "magnetic_order": "none"}, "notes_on_the_results": {"notes": ["The highest energy at which Ba 5p holds most of the states is −8.02 eV, and the next band begins 5.10 eV above that.", "The remaining notes are on the crystal's structure and ground state.", "The crystal lies 37 meV per atom above another structure of this formula, a measured one (COD 2106543) in space group P2_1/c."]}, "run_times": {"this_property": ["Our DFT code, r²SCAN single point with density of states, 2 runs (8 atoms, 5×5×5 k-mesh, 12×12×12 k-mesh for the density of states): 7 to 8 s each on 16 vCPUs (AMD EPYC).", "Of these, the runs added for the analysis of the shells (methods run: r²SCAN) used 2.1 vCPU-minutes.", "Of these, the runs added for the analysis of the band edges (methods run: r²SCAN) used 1.9 vCPU-minutes.", "A calculation may also rest on runs that weren't added for it."]}}